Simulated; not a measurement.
{"material": "amorphous Ti₆₅Si₂₆Mo₉", "family": "amorphous metals", "design": {"base": "Ti", "second": "Mo", "second_percent": 9, "third": "Si", "third_percent": 26, "fourth": null, "fourth_percent": 0}, "nominal_atomic_percent": {"Mo": 9.0, "Si": 26.0, "Ti": 65.0}, "method": "One cell of this glass, which learned potentials quenched from the melt and DFT then relaxed. One cell's values scatter about the glass's. So fast a quench leaves more disorder than a real glass has, and the composition may really crystallise or unmix. VASP then calculated the cells in r²SCAN at one k-point, without spin. A cell counts as relaxed if no force is over 0.15 eV/Å. For the moduli, our DFT code relaxed the atoms of this cell further, to a tolerance of 0.01 eV/Å, in r²SCAN at one k-point, at VASP's volume and with spin treated as in VASP. No atom moved by more than 0.04 Å. Our DFT code then relaxed the atoms again under each of six strains, at ±1%. A cell gives no moduli if an atom then moves by over 0.15 Å. One k-point is coarse for a metal, so a finer mesh could move the moduli either way. The moduli are Voigt's averages, an upper bound. Neighbours are counted within the mean of their solid-angle shells, and their means are over the atoms. The mean bond length averages each kind of bond's median. The formation energy is from the elements' crystals and molecules, whose runs had their own cutoff and k-meshes, with no correction.", "check_against_measurements": {"summary": "Against measurements on amorphous metals, this method's mean error, and its root-mean-square error in a change, were: density 3% high and 9% (31 cases); Young's modulus 9% low and 17% (58 cases, and 2 with no value). Over amorphous materials of all sorts, they were 1% high and 2% for 50 bond lengths, and 1% high and 13% for 53 coordination numbers. No formation energy or thermal conductivity was compared. Magnetisations were compared almost only for alloys rich in Fe, Co and Ni. The spins start parallel, so a dilute alloy can keep a moment here and really be no ferromagnet, as Co₄₅Y₅₅ did, with 0.12 T. Moduli for which DFT relaxed the atoms under strain, as here, weren't compared with measurements. In those that were, a learned potential proposed how the atoms shift, which relaxes them less fully, and so gives stiffer values. So this record's method is probably further below measured moduli, on average, than that comparison shows.", "properties": {"density": {"bar": "missed, with an error in a change of 9%, against a bar of 5.5% and 80% for predicting no change", "least_change_taken_as_resolved": "10%"}, "Young's modulus": {"bar": "unchecked", "least_change_taken_as_resolved": "22%"}}}, "atoms_in_the_cell": {"Mo": 9, "Si": 26, "Ti": 65}, "density_g_per_cm3": 4.908, "youngs_modulus_gpa": 125.519, "mean_coordination": 11.88, "mean_bond_length_angstrom": 2.818, "formation_energy_ev_per_atom": -0.375, "bulk_modulus_gpa": 135.776, "shear_modulus_gpa": 46.629, "failures": [], "structure_from_the_learned_potential": {"cubic_cell_side_angstrom": 11.69, "positions_angstrom": {"Mo": [[5.002, 3.629, 11.078], [9.931, 6.845, 3.313], [10.08, 9.756, 1.73], [9.751, 11.538, 6.335], [10.089, 11.655, 9.209], [7.101, 4.988, 4.178], [4.768, 0.435, 7.616], [8.449, 2.364, 5.666], [7.939, 3.353, 0.085]], "Si": [[6.377, 6.477, 1.9], [0.591, 4.628, 5.745], [9.848, 2.108, 10.685], [8.666, 6.529, 5.509], [10.293, 1.582, 4.149], [0.392, 0.115, 7.613], [9.037, 9.407, 8.561], [7.407, 10.026, 1.647], [11.57, 7.554, 8.966], [2.563, 0.609, 9.043], [1.268, 8.493, 5.606], [6.092, 9.636, 4.71], [5.016, 4.846, 5.953], [3.699, 10.989, 2.254], [6.631, 2.074, 7.414], [11.336, 5.038, 2.156], [1.922, 3.638, 7.511], [6.259, 1.715, 0.816], [8.375, 7.716, 10.33], [9.893, 4.509, 7.035], [0.764, 9.87, 0.626], [5.968, 10.705, 9.573], [4.031, 7.53, 10.05], [1.223, 2.053, 1.265], [6.771, 3.821, 9.302], [2.79, 7.296, 2.299]], "Ti": [[10.279, 2.64, 1.643], [0.377, 2.149, 9.192], [7.653, 11.414, 7.906], [11.518, 0.053, 2.413], [5.235, 5.892, 8.468], [4.411, 5.848, 3.643], [3.207, 9.002, 0.43], [3.648, 10.038, 9.636], [9.923, 4.288, 4.371], [0.223, 7.525, 1.554], [8.663, 0.536, 0.921], [10.554, 9.075, 10.761], [2.457, 1.386, 6.483], [11.154, 6.819, 6.28], [11.413, 2.31, 6.394], [9.145, 6.856, 8.089], [5.071, 8.774, 2.444], [2.751, 6.009, 6.437], [2.92, 3.652, 4.86], [5.483, 2.491, 4.968], [2.322, 7.915, 8.093], [4.249, 6.059, 0.451], [6.826, 0.199, 5.555], [5.399, 10.999, 0.373], [6.92, 5.757, 11.108], [8.349, 9.109, 6.103], [4.626, 1.221, 10.377], [5.783, 4.014, 2.008], [6.675, 8.321, 8.64], [11.221, 9.451, 7.288], [4.14, 11.32, 4.933], [1.713, 9.6, 3.127], [7.873, 2.452, 3.09], [10.349, 6.277, 11.26], [11.37, 0.335, 11.487], [6.151, 7.185, 5.898], [7.681, 8.05, 3.536], [6.07, 0.226, 2.98], [8.81, 11.108, 3.734], [1.036, 10.184, 9.66], [2.489, 10.4, 6.991], [6.031, 8.418, 11.467], [9.116, 2.298, 8.16], [9.286, 4.479, 9.667], [2.429, 0.074, 0.055], [1.491, 7.017, 10.925], [0.397, 11.346, 5.097], [3.694, 8.372, 4.896], [0.154, 5.069, 8.64], [2.495, 2.886, 10.845], [5.077, 9.553, 7.088], [1.128, 6.328, 3.992], [8.581, 7.823, 1.056], [2.849, 5.238, 9.431], [0.064, 4.008, 11.358], [4.411, 3.208, 8.031], [10.723, 8.977, 4.322], [0.646, 3.059, 3.61], [3.865, 1.986, 1.63], [2.261, 0.987, 3.573], [7.295, 1.335, 10.087], [8.629, 5.046, 1.806], [2.298, 4.598, 1.758], [8.131, 10.277, 10.807], [7.316, 4.599, 6.931]]}}, "structure_relaxed_by_dft": {"cubic_cell_side_angstrom": 11.676, "positions_angstrom": {"Mo": [[4.948, 3.662, 11.081], [9.975, 6.842, 3.45], [10.085, 9.744, 1.737], [9.839, 11.486, 6.157], [10.006, 11.532, 9.325], [7.051, 4.974, 4.156], [4.785, 0.461, 7.642], [8.373, 2.333, 5.536], [7.975, 3.393, 0.057]], "Si": [[6.345, 6.508, 1.869], [0.556, 4.702, 5.739], [9.827, 2.057, 10.618], [8.628, 6.408, 5.557], [10.216, 1.577, 4.048], [0.294, 0.175, 7.594], [9.078, 9.25, 8.611], [7.391, 10.031, 1.661], [11.339, 7.45, 9.002], [2.547, 0.627, 9.066], [1.29, 8.48, 5.616], [6.137, 9.597, 4.725], [4.968, 4.904, 5.957], [3.728, 11.016, 2.248], [6.682, 2.039, 7.435], [11.346, 5.045, 2.12], [1.945, 3.695, 7.478], [6.301, 1.725, 0.765], [8.337, 7.736, 10.356], [9.84, 4.432, 6.981], [0.788, 9.895, 0.673], [6.002, 10.737, 9.537], [3.973, 7.561, 10.007], [1.239, 2.087, 1.254], [6.718, 3.846, 9.32], [2.8, 7.292, 2.236]], "Ti": [[10.27, 2.692, 1.573], [0.363, 2.206, 9.09], [7.795, 11.303, 7.878], [11.559, 0.078, 2.457], [5.249, 5.943, 8.504], [4.403, 5.86, 3.609], [3.188, 9.008, 0.388], [3.67, 10.066, 9.651], [9.878, 4.26, 4.355], [0.234, 7.543, 1.58], [8.723, 0.541, 0.986], [10.576, 9.021, 10.865], [2.511, 1.424, 6.468], [11.077, 6.868, 6.291], [11.517, 2.339, 6.252], [8.939, 6.683, 8.108], [5.05, 8.804, 2.455], [2.692, 6.076, 6.475], [2.881, 3.739, 4.906], [5.403, 2.482, 5.058], [2.088, 7.982, 8.245], [4.244, 6.043, 0.382], [6.735, 0.17, 5.623], [5.388, 11.013, 0.343], [7.02, 5.753, 11.134], [8.422, 8.983, 6.079], [4.648, 1.269, 10.328], [5.742, 4.037, 1.982], [6.691, 8.355, 8.592], [11.217, 9.454, 7.288], [4.124, 11.167, 4.918], [1.772, 9.575, 3.15], [7.835, 2.528, 2.998], [10.233, 6.199, 11.242], [11.358, 0.336, 11.502], [6.187, 7.184, 5.961], [7.648, 7.969, 3.563], [6.05, 0.307, 2.998], [8.68, 11.016, 3.812], [1.012, 10.264, 9.693], [2.499, 10.398, 7.026], [5.982, 8.428, 11.411], [9.306, 2.065, 7.99], [9.275, 4.308, 9.557], [2.445, 0.107, 0.033], [1.379, 6.922, 10.938], [0.565, 11.342, 5.088], [3.749, 8.299, 4.895], [0.113, 5.038, 8.616], [2.461, 2.937, 10.774], [5.025, 9.506, 7.128], [1.156, 6.351, 3.958], [8.581, 7.817, 1.084], [2.804, 5.317, 9.408], [0.032, 3.954, 11.276], [4.445, 3.242, 8.021], [10.755, 9.047, 4.332], [0.646, 3.026, 3.613], [3.897, 1.965, 1.554], [2.395, 1.095, 3.616], [7.333, 1.339, 10.017], [8.637, 5.098, 1.854], [2.323, 4.602, 1.733], [8.132, 10.263, 10.818], [7.273, 4.504, 6.904]]}}, "run_times": ["tight r²SCAN relaxation in our DFT code, 6 runs (100 atoms): 21 to 205 s each on 16 vCPUs (AMD EPYC, Intel Xeon).", "r²SCAN relaxations in our DFT code at a strain of each sign, 27 runs (100 atoms): 57 to 128 s each on 16 vCPUs (AMD EPYC, Intel Xeon)."]}